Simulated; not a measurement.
{"formula": "Cr3C", "space_group": "Pnma", "property": "Raman spectrum", "method": {"name": "harmonic modes at Γ, from force constants by displacements in r²SCAN", "program": "The DFT code, with our own scripts for the modes and their symmetries", "known_error": "In our tests on 8 metals, half of 23 measured Raman lines were met within 2.1%, but three were 13 to 15% off."}, "notes": ["Only a few kinds of bond are examined in naming a mode's motion, so it may also stretch others.", "The lines' areas aren't calculated.", "Scattering by magnons is left out.", "The k-points can move a metal's low modes far: in our tests a denser mesh raised one by half in one metal, and made a large imaginary one real in another.", "The remaining notes are on the crystal's structure and ground state.", "r²SCAN puts the magnetic metals Cr, Fe and Co too low in energy beside many of their compounds, so one that has been made can seem unstable, most of all where that element is among its competing phases.", "r²SCAN can give a metal moments that are too large, or that the real one lacks, and can choose the wrong order."], "caution": "Some of these results are doubtful; see the notes after them.", "structure": {"cell": {"a": 5.195, "b": 6.581, "c": 4.56}, "sites": [["Cr", "4c", 0.0272, 0.25, 0.1538], ["Cr", "8d", 0.1764, 0.0571, 0.6594], ["C", "4c", 0.3744, 0.25, 0.9326]], "relaxed_in": "r²SCAN", "starting_structure": "a calculated one from the Materials Project"}, "values": {"lines_allowed_by_symmetry": 24, "strongest_line_cm-1": null, "strongest_line_percent_of_area": null, "strongest_line_efficiency_1e-9_per_cm_per_sr": null, "total_efficiency_1e-9_per_cm_per_sr": null, "lines": [{"frequency_cm-1": 173, "symmetry": "Ag", "kinetic_energy_and_motion": "Cr 97%"}, {"frequency_cm-1": 182, "symmetry": "B2g", "kinetic_energy_and_motion": "Cr 96%"}, {"frequency_cm-1": 189, "symmetry": "B3g", "kinetic_energy_and_motion": "Cr 99%"}, {"frequency_cm-1": 198, "symmetry": "B1g", "kinetic_energy_and_motion": "Cr 99%"}, {"frequency_cm-1": 203, "symmetry": "Ag", "kinetic_energy_and_motion": "Cr 99%"}, {"frequency_cm-1": 207, "symmetry": "B1g", "kinetic_energy_and_motion": "Cr 100%"}, {"frequency_cm-1": 240, "symmetry": "B3g", "kinetic_energy_and_motion": "Cr 100%"}, {"frequency_cm-1": 249, "symmetry": "B2g", "kinetic_energy_and_motion": "Cr 85%"}, {"frequency_cm-1": 252, "symmetry": "Ag", "kinetic_energy_and_motion": "Cr 90%"}, {"frequency_cm-1": 272, "symmetry": "B1g", "kinetic_energy_and_motion": "Cr 99%"}, {"frequency_cm-1": 272, "symmetry": "B2g", "kinetic_energy_and_motion": "Cr 98%"}, {"frequency_cm-1": 273, "symmetry": "B3g", "kinetic_energy_and_motion": "Cr 97%"}, {"frequency_cm-1": 280, "symmetry": "Ag", "kinetic_energy_and_motion": "Cr 99%"}, {"frequency_cm-1": 301, "symmetry": "B2g", "kinetic_energy_and_motion": "Cr 96%"}, {"frequency_cm-1": 305, "symmetry": "B3g", "kinetic_energy_and_motion": "Cr 89%"}, {"frequency_cm-1": 311, "symmetry": "Ag", "kinetic_energy_and_motion": "Cr 92%"}, {"frequency_cm-1": 322, "symmetry": "B1g", "kinetic_energy_and_motion": "Cr 100%"}, {"frequency_cm-1": 372, "symmetry": "B2g", "kinetic_energy_and_motion": "Cr 98%"}, {"frequency_cm-1": 481, "symmetry": "B1g", "kinetic_energy_and_motion": "C 98%; stretches Cr–C"}, {"frequency_cm-1": 493, "symmetry": "B3g", "kinetic_energy_and_motion": "C 86%; stretches Cr–C"}, {"frequency_cm-1": 518, "symmetry": "Ag", "kinetic_energy_and_motion": "C 90%; stretches Cr–C"}, {"frequency_cm-1": 542, "symmetry": "B2g", "kinetic_energy_and_motion": "C 78%, Cr 22%; stretches Cr–C"}, {"frequency_cm-1": 661, "symmetry": "B2g", "kinetic_energy_and_motion": "C 95%; stretches Cr–C"}, {"frequency_cm-1": 673, "symmetry": "Ag", "kinetic_energy_and_motion": "C 88%; stretches Cr–C"}], "optical_modes_by_where_symmetry_allows_them": {"Raman": "7Ag + 5B1g + 7B2g + 5B3g", "infrared": "6B1u + 4B2u + 6B3u", "neither Raman nor infrared": "5Au"}}, "ground_state": {"method": "r²SCAN", "program": "dft", "energy_above_hull_meV_per_atom": 113, "magnetic_order": "ferrimagnetic"}, "notes_on_the_results": {"notes": ["In r²SCAN the crystal has no gap, so any laser would be in resonance.", "A separate calculation of its harmonic spectrum, by frozen waves, found no imaginary mode at its own wavevectors."]}, "run_times": {"this_property": ["r²SCAN finite-difference Γ-point phonons with their ground state (16 atoms, 560 k-points, spin-polarised): 38 min on 16 vCPUs (AMD EPYC)."]}}